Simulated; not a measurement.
{"formula": "Fe4Ni3Pt", "space_group": "Pmma", "property": "relaxed structure and formation energy", "method": {"name": "r²SCAN", "program": "dft", "known_error": "On magnetic metals in our tests, it missed measured formation enthalpies by 0.08 eV per atom and volumes by 2% on average. Its competing phases and elements may have used any of our builds. Put on one zero, their energies agreed within 0.13 meV per atom in nine of ten, but about one magnetic run in fifty ended in another state."}, "notes": ["A learned potential took the relaxation's first steps, and DFT finished it. No distortion of lower symmetry was looked for, except any that an order of spins or orbitals brings, so the crystal may be unstable against one.", "The values with spin–orbit coupling rest on a further run, with no atom moved and the spins started along c. All the others leave it out.", "The hull is built from a list of measured and predicted phases of these elements, in the same method. Most of those were relaxed by a learned potential and then loosely by DFT, which in a few left the potential's cell as it was.", "In our tests the cohesive energies of 22 transition metals missed by 0.4 eV per atom on average, and a compound carries its elements' errors in proportion.", "The states at the Fermi level are averaged over about 0.1 eV.", "A label such as Fe1 counts that element's sites, in the structure's order.", "The formation energy is relative to ferromagnetic bcc Fe, ferromagnetic fcc Ni and fcc Pt.", "Our list of phases has no other structure of this formula, so none was compared.", "r²SCAN puts the magnetic metals Cr, Fe and Co too low in energy beside many of their compounds, so one that has been made can seem unstable, most of all where that element is among its competing phases. In our tests, the formation energies of CoSb, Co₂P, Zr₂Co, HfCo₂, FeGe, FeSi and Cr₃Si lay about 0.1 to 0.2 eV per atom above measured ones, but those of Pt's alloys with Cr or Fe (CrPt₃, FePt, FePt₃ and Fe₃Pt) lay about as far below.", "r²SCAN can give a metal moments that are too large, or that the real one lacks, and can choose the wrong order."], "structure": {"cell": {"a": 8.378, "b": 5.139, "c": 4.429}, "sites": [["Fe", "4g", 0, 0.2402, 0], ["Fe", "4k", 0.25, 0.2406, 0.3361], ["Ni", "2c", 0, 0, 0.5], ["Ni", "2e", 0.25, 0, 0.835], ["Ni", "2f", 0.25, 0.5, 0.8499], ["Pt", "2d", 0, 0.5, 0.5]], "relaxed_in": "r²SCAN", "before_relaxation": {"source": "a calculated one from the Alexandria database", "space_group": "Pmma", "cell": {"a": 8.389, "b": 5.14, "c": 4.468}, "sites": [["Fe", "4g", 0, 0.2416, 0], ["Fe", "4k", 0.25, 0.2418, 0.3291], ["Ni", "2c", 0, 0, 0.5], ["Ni", "2e", 0.25, 0, 0.8326], ["Ni", "2f", 0.25, 0.5, 0.8458], ["Pt", "2d", 0, 0.5, 0.5]]}}, "values": {"formation_energy_eV_per_atom": -0.135, "energy_above_hull_meV_per_atom": 40, "cohesive_energy_eV_per_atom": 4.92, "band_gap_eV": 0.0, "states_at_fermi_level_per_eV_per_atom": 0.65, "unenhanced_sommerfeld_coefficient_mJ_per_K2_per_mol_of_atoms": 1.52, "density_g_per_cm3": 10.35, "volume_Å3_per_atom": 11.92, "magnetic_order": "ferromagnetic", "kind_of_order_is_decided_in_this_method": true, "net_moment_μB_per_formula_unit": 14.06, "formation_energy_with_spin_orbit_eV_per_atom": -0.133, "band_gap_with_spin_orbit_eV": 0.0, "states_at_fermi_level_with_spin_orbit_per_eV_per_atom": 0.68, "dimensions_of_bonding": 3, "is_polar": false, "nearest_neighbours_Å": {"Fe–Fe": 2.47, "Fe–Ni": 2.53, "Ni–Pt": 2.57}, "neighbours": {"Fe1": "4 Fe (1 at 2.47, 2 at 2.57 and 1 at 2.67 Å), 6 Ni (4 at 2.54 and 2 at 2.57 Å) and 2 Pt at 2.59 Å [cuboctahedron]", "Fe2": "4 Fe (1 at 2.47, 2 at 2.57 and 1 at 2.67 Å), 6 Ni (2 at 2.53, 3 at 2.54 and 1 at 2.64 Å) and 2 Pt at 2.59 Å [anticuboctahedron]", "Ni1": "8 Fe at 2.54 Å, 2 Ni at 2.57 Å and 2 Pt at 2.57 Å [cuboctahedron]", "Ni2": "8 Fe (2 at 2.53 and 6 at 2.54 Å) and 4 Ni at 2.57 Å [anticuboctahedron]", "Ni3": "8 Fe (2 at 2.53, 4 at 2.57 and 2 at 2.64 Å), 2 Ni at 2.57 Å and 2 Pt at 2.61 Å [anticuboctahedron]", "Pt": "4 Ni (2 at 2.57 and 2 at 2.61 Å) and 8 Fe at 2.59 Å [cuboctahedron]"}, "lowest_mixture_of_other_formulas": [{"formula": "FeNi", "space_group": "P4/mmm", "share_of_atoms": 0.5, "formation_energy_eV_per_atom": -0.105, "structure_is_from": "the Materials Project"}, {"formula": "Fe2NiPt", "space_group": "P4/mmm", "share_of_atoms": 0.5, "formation_energy_eV_per_atom": -0.246, "structure_is_from": "Alexandria"}], "energy_above_that_mixture_meV_per_atom": 40}, "run_times": {"relaxation_and_ground_state": ["The learned potential PET-OMat, first guess at the structure, which DFT may not use (16 atoms): 14 s on 4 vCPUs (AMD EPYC).", "r²SCAN single point, 2 runs (16 atoms): 16 s (48 k-points, spin-polarised) and 33 s (180 k-points, light settings) on 4 vCPUs (Intel Xeon).", "r²SCAN single point, 37 runs (spin-polarised): from 9 s (16 atoms, 180 k-points, light settings) to 1.7 min (32 atoms, 224 k-points) on 16 vCPUs (AMD EPYC), summing to 17 min.", "r²SCAN relaxation, 5 runs (spin-polarised): from 31 s (16 atoms, 216 k-points, 6 steps) to 2.4 min (32 atoms, 112 k-points, 7 steps) on 16 vCPUs (AMD EPYC), summing to 6.5 min.", "r²SCAN single point with band energies (16 atoms, 448 k-points, bands at 215 k-points, spin-polarised): 69 s on 16 vCPUs (AMD EPYC).", "r²SCAN single point with density of states (16 atoms, 108 k-points, 864-point k-mesh for the density of states, spin-polarised): 31 s on 16 vCPUs (AMD EPYC).", "r²SCAN+SOC single point with density of states (16 atoms, 108 k-points, 864-point k-mesh for the density of states): 96 s on 16 vCPUs (AMD EPYC).", "Together these used 7.2 vCPU-hours."]}}